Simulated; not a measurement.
{"formula": "RbLiSe", "space_group": "P4/nmm", "property": "band gap under pressure", "method": {"name": "r²SCAN+rVV10, from cells of slightly less and more volume with the shape and atoms relaxed, at 0 K", "program": "dft", "known_error": "In our tests of r²SCAN on nine mostly stiff crystals without moments, the gap's dE/d ln V was on average 1.0 eV from the measured one and its dE/dP 7 meV per GPa, though a soft crystal's error per GPa can be many times that."}, "notes": ["The remaining notes are on the crystal's structure and ground state.", "The gap in r²SCAN+rVV10 is typically 20 to 30% too narrow, by our tests."], "caution": "The crystal's structure or ground state is in some doubt; see the notes after the results.", "values": {"gap_slope_with_pressure_meV_per_GPa": 154, "gap_slope_with_log_volume_eV": -3.93, "least_direct_gap_slope_with_log_volume_eV": -4.27, "hydrostatic_bulk_modulus_GPa": 25.6}, "structure": {"origin_choice": 2, "cell": {"a": 4.577, "c": 7.442}, "sites": [["Rb", "2c", 0.25, 0.25, 0.3417], ["Li", "2a", 0.75, 0.25, 0], ["Se", "2c", 0.25, 0.25, 0.8187]], "relaxed_in": "r²SCAN+rVV10", "starting_structure": "a calculated one from the Materials Project"}, "ground_state": {"method": "r²SCAN+rVV10", "program": "dft", "energy_above_hull_meV_per_atom": 0, "band_gap_eV": 2.97, "magnetic_order": "none"}, "notes_on_the_results": {"notes": ["With 2% less and more volume (steps of 0.02 in ln V), and the shape and atoms relaxed, the pressure changes by +0.54 and −0.49 GPa, which is a bulk modulus of 25.6 GPa. Each 1% of volume changes a by 0.31% and c by 0.37%.", "The r²SCAN+rVV10 gap changes by +80 meV when squeezed and by −78 meV when stretched, so dE/d ln V is −3.93 eV and dE/dP is 153.7 meV per GPa.", "The least direct gap changes by +87 meV when squeezed and by −84 meV when stretched, so its dE/d ln V is −4.27 eV and its dE/dP is 167.0 meV per GPa.", "The remaining notes are on the crystal's structure and ground state.", "Learned potentials relaxed some other structures of this formula and put them higher, and DFT didn't calculate them, so one may still be lower."]}, "run_times": {"this_property": ["r²SCAN+rVV10 relaxation in a fixed cell, 5 runs (6 atoms, 256 k-points): from 11 s (1 step) to 20 s (4 steps) on 4 vCPUs (AMD EPYC), summing to 73 s.", "r²SCAN+rVV10 single point with band energies, 3 runs (6 atoms, 75 k-points, bands at 24 k-points): 7 to 8 s each on 4 vCPUs (AMD EPYC), summing to 22 s.", "Together these used 6.3 vCPU-minutes."]}}